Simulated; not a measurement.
{"formula": "Mg2CoTa2O8", "space_group": "C2/c", "property": "band gap", "method": {"name": "HSE06, without phonons or spin–orbit coupling, but for the values that name the coupling", "program": "dft", "known_error": "In our tests on 44 magnetic insulators of 3d metals, HSE06 missed the measured gap, mostly an edge of absorption, by 0.7 eV on average, and was usually too wide."}, "notes": ["The least direct gap is taken within one spin.", "HSE06's band edges were sought on its k-mesh, at points where the ground state's bands lie at or near their edges, and where its own levels pointed to a narrower gap. So a place that symmetry doesn't fix is usually taken from those bands, and is only rough.", "Excitations within a partly filled d shell can absorb light far below this gap.", "That is with the moments along c, and is only an estimate, since a magnet's band edges may be other states in the two methods.", "Coordinates of k are in the reciprocal axes of the conventional cell.", "The remaining notes are on the crystal's structure and ground state.", "r²SCAN+U can choose the wrong magnetic order, or give one to a crystal that really has none."], "caution": "The crystal's structure or ground state is in some doubt; see the notes after the results.", "structure": {"cell": {"a": 18.88, "b": 5.942, "c": 5.146, "beta": 89.99}, "sites": [["Mg", "8f", 0.228, 0.1421, 0.2459], ["Co", "4e", 0, 0.1453, 0.25], ["Ta", "8f", 0.1154, 0.3344, 0.7444], ["O", "8f", 0.0585, 0.1251, 0.5884], ["O", "8f", 0.0705, 0.3895, 0.0805], ["O", "8f", 0.1864, 0.3968, 0.4558], ["O", "8f", 0.1909, 0.1456, 0.8823]], "relaxed_in": "r²SCAN+U (U = 2.3 eV on Co)", "starting_structure": "a calculated one from the Materials Project"}, "values": {"band_gap_eV": 4.34, "gap_type": "indirect", "valence_top_at": "Γ", "conduction_bottom_at": "near k = (0.19, 0.01, −0.42)", "least_direct_gap_eV": 4.5, "least_direct_gap_at": "Γ", "band_gap_with_spin_orbit_eV": 4.33, "sizes_of_the_largest_moments_within_atomic_spheres_μB": {"Co": 2.63}}, "ground_state": {"method": "r²SCAN+U", "program": "dft", "energy_above_hull_meV_per_atom": 17, "band_gap_eV": 3.43, "band_gap_with_spin_orbit_eV": 3.42, "magnetic_order": "ferromagnetic", "kind_of_order_is_decided_in_this_method": false}, "notes_on_the_results": {"notes": ["Both edges belong to the minority spin.", "The gap with spin–orbit coupling is HSE06's, less the 0.01 eV that the coupling takes from the gap in r²SCAN+U on this structure.", "The remaining notes are on the crystal's structure and ground state.", "The magnetic order is undecided, since the lowest states are too close to rank with confidence.", "The gap depends on the order: in r²SCAN+U and on the same k-points, another state, with opposed spins and no net moment, has a gap that is 0.10 eV wider."]}, "run_times": {"this_property": ["HSE06 single point with band energies (26 atoms, 25 k-points, bands at 6 k-points, spin-polarised): 71 s on 16 vCPUs (AMD EPYC)."]}}